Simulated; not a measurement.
{"formula": "C12H7BrCl2O3S", "space_group": "P-1", "property": "refractive index and optical absorption", "method": {"name": "r²SCAN+rVV10 by independent particles, moved to HSE06's gap, without excitons, local fields, phonons or spin–orbit coupling", "program": "dft", "known_error": "In our tests on three crystals of molecules or rare-gas atoms the refractive index was 6 to 9% too high, partly because their relaxed cells are denser than the measured ones."}, "notes": ["Local fields, which are strong in a molecule or a molecular ion, would lower the index most along its bonds, and can halve the birefringence, though they hardly changed a carbonate's.", "The onsets rest on HSE06's gap, which is too narrow in such crystals, and leave out excitons, which lower a real edge and so take back much of that error, or reverse it. In our two tests, that gap lay 0.3 and 0.4 eV above the measured edge of absorption.", "Coordinates of k are in the reciprocal axes of the conventional cell.", "The remaining notes are on the crystal's structure and ground state.", "In a crystal of molecules, the gap in r²SCAN+rVV10 was typically 35 to 45% narrower than by G₀W₀ in our tests."], "structure": {"cell": {"a": 7.178, "b": 8.354, "c": 10.984, "alpha": 95.35, "beta": 98.42, "gamma": 95.88}, "sites": [["C", "2i", 0.0009, 0.2246, 0.4715], ["C", "2i", 0.0283, 0.0937, 0.2729], ["C", "2i", 0.0813, 0.8329, 0.6491], ["C", "2i", 0.1884, 0.2086, 0.5172], ["C", "2i", 0.2166, 0.0786, 0.3181], ["C", "2i", 0.2294, 0.4611, 0.9575], ["C", "2i", 0.2296, 0.3028, 0.906], ["C", "2i", 0.2977, 0.135, 0.4395], ["C", "2i", 0.3064, 0.5123, 0.08], ["C", "2i", 0.3109, 0.1936, 0.9789], ["C", "2i", 0.3845, 0.4012, 0.1523], ["C", "2i", 0.3871, 0.2422, 0.1018], ["H", "2i", 0.0308, 0.9511, 0.8221], ["H", "2i", 0.1683, 0.2661, 0.8102], ["H", "2i", 0.2278, 0.8199, 0.6822], ["H", "2i", 0.2499, 0.2528, 0.6117], ["H", "2i", 0.305, 0.6362, 0.1182], ["H", "2i", 0.3176, 0.0702, 0.9413], ["H", "2i", 0.4444, 0.1227, 0.4736], ["O", "2i", 0.2305, 0.9009, 0.1134], ["O", "2i", 0.4786, 0.1368, 0.1741], ["O", "2i", 0.4972, 0.9083, 0.2873], ["S", "2i", 0.3534, 0.9858, 0.2192], ["Br", "2i", 0.1483, 0.6705, 0.4246], ["Cl", "2i", 0.1343, 0.5998, 0.8663], ["Cl", "2i", 0.4839, 0.4619, 0.3045]], "relaxed_in": "r²SCAN+rVV10", "starting_structure": "a measured one from the Crystallography Open Database"}, "values": {"refractive_index_at_long_wavelengths": 1.81, "electronic_permittivity": 3.28, "refractive_index_at_589_nm": 1.86, "refractive_index_at_589_nm_by_polarisation": {"at 48° from a": 1.67, "at 42° from a": 1.92, "at 23° from c": 1.97}, "birefringence_at_long_wavelengths": 0.27, "birefringence_at_589_nm": 0.302, "abbe_number": 23, "onset_of_direct_absorption_at_1_per_μm_eV": 4.47, "onset_above_band_gap_eV": 0.16, "onset_of_direct_absorption_at_10_per_μm_eV": 4.68, "direct_absorption_at_589_nm_per_μm": 0, "efficiency_of_an_ideal_solar_cell_0.5_μm_thick_by_direct_absorption_percent": 0.0}, "ground_state": {"method": "r²SCAN+rVV10", "program": "dft", "energy_above_hull_meV_per_atom": 291, "magnetic_order": "none"}, "notes_on_the_results": {"notes": ["Every transition is moved up by 0.78 eV, which makes the least direct gap 4.32 eV, as in HSE06. That is also its band gap, to within 0.02 eV.", "The transition across r²SCAN+rVV10's least direct gap, at the zone-boundary point k = (0.5, 0, −0.5), is forbidden or nearly so: its Kane energy 2|p|²/m is under 0.01 eV. The first transition at that point whose mean Kane energy is 1 eV or more lies 0.59 eV higher.", "Some polarisation reaches 1 per μm at 4.35 eV, and at 4.90 eV all of them do, a spread of 0.55 eV. The first polarisation lies at 23° from b and the last at 48° from b, 63° apart.", "Up to 11 eV, the mean ε₂, smoothed by 0.1 eV, has peaks of 5.1 at 5.4 eV, 4.6 at 6.0 eV and 1.1 at 8.1 eV."]}, "run_times": {"this_property": ["HSE06 single point with band energies (52 atoms, 12 k-points, bands at 6 k-points): 34 s on 32 vCPUs (Intel Xeon).", "r²SCAN+rVV10 single point with independent-particle optics (52 atoms, 30 k-points, 243 bands, k·p interpolation between the k-points): 95 s on 16 vCPUs (Intel Xeon).", "r²SCAN+rVV10 single point with independent-particle optics (52 atoms, 30 k-points, 1 k-point for the optics, 85 empty bands): 37 s on 16 vCPUs (Intel Xeon).", "Together these used 53 vCPU-minutes."]}}